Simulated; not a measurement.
{"formula": "KV2AsO8", "space_group": "C2/m", "property": "electric field gradients and quadrupole couplings", "method": {"name": "r²SCAN", "program": "dft", "known_error": "In our tests on 74 crystals, 83 quadrupole couplings of various elements lay typically 10% from the measured ones, and within 25% four times in five, though small ones can be far off."}, "notes": ["The gradients are for atoms at rest. Vzz is the tensor's principal value of largest size. A coupling is the size of eQVzz/h, for the isotope's tabulated quadrupole moment Q (Stone, IAEA, INDC(NDS)-0833, 2021). A site's number counts its element's sites in the structure's order.", "The remaining notes are on the crystal's structure and ground state.", "In a chromate or an alkali metal's vanadate, the gap in r²SCAN can be too wide, as four were by 15 to 23% in our tests."], "caution": "Some of these results are doubtful; see the notes after them.", "structure": {"cell": {"a": 8.491, "b": 5.437, "c": 7.625, "beta": 94.13}, "sites": [["K", "2a", 0, 0, 0], ["V", "4i", 0.371, 0, 0.6949], ["As", "2c", 0, 0, 0.5], ["O", "4i", 0.2139, 0, 0.5402], ["O", "4i", 0.3178, 0, 0.893], ["O", "8j", 0.0145, 0.232, 0.3301]], "relaxed_in": "r²SCAN", "starting_structure": "a guess, made by putting other elements into another crystal's structure, and relaxing or resizing it with learned potentials"}, "values": {"sites": {"K": {"Vzz_1e21_V_per_m2": -2.28, "asymmetry": 0.21, "isotope": "39K", "quadrupole_coupling_size_MHz": 3.32, "highest_NQR_line_MHz": 1.67}, "V": {"Vzz_1e21_V_per_m2": -2.16, "asymmetry": 0.68, "isotope": "51V", "quadrupole_coupling_size_MHz": 2.72, "highest_NQR_line_MHz": 0.554}, "As": {"Vzz_1e21_V_per_m2": -1.78, "asymmetry": 0.94, "Vzz_axis": "along b", "isotope": "75As", "quadrupole_coupling_size_MHz": 13.4, "highest_NQR_line_MHz": 7.62}, "O1": {"Vzz_1e21_V_per_m2": 8.91, "asymmetry": 0.18, "isotope": "17O", "quadrupole_coupling_size_MHz": 5.52, "highest_NQR_line_MHz": 1.64}, "O2": {"Vzz_1e21_V_per_m2": 0.55, "asymmetry": 0.75, "isotope": "17O", "quadrupole_coupling_size_MHz": 0.341, "highest_NQR_line_MHz": 0.094}, "O3": {"Vzz_1e21_V_per_m2": 10.8, "asymmetry": 0.25, "isotope": "17O", "quadrupole_coupling_size_MHz": 6.68, "highest_NQR_line_MHz": 1.98}}}, "ground_state": {"method": "r²SCAN", "program": "dft", "energy_above_hull_meV_per_atom": 3, "magnetic_order": "none"}, "notes_on_the_results": {"notes": ["By Löwdin's projections, As's p orbital along the axis of Vzz holds 0.66 electrons, and the two across it 0.65 each on average. These counts move charge from anions to cations, so they compare only between sites with like neighbours, and to about 0.03 electron. In our tests an imbalance of under 0.2 electron followed the gradient poorly.", "Where the asymmetry is near 1, Vzz's sign and axis say little."]}, "run_times": {"this_property": ["r²SCAN single point with electric field gradients (12 atoms, 240 k-points): 18 s on 4 vCPUs (Intel Xeon).", "r²SCAN single point (12 atoms, 240 k-points): 19 s on 4 vCPUs (Intel Xeon).", "Together these used 2.5 vCPU-minutes."]}}